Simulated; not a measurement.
{"formula": "KCuF5", "space_group": "Immm", "property": "lattice thermal conductivity", "of": {"temperature_K": 300}, "method": {"name": "harmonic phonons by finite displacements in r²SCAN", "program": "Our DFT code for the forces and phonopy 4.13 for the interpolation, with our own scripts for the force constants and sums", "known_error": "In our tests of r²SCAN, 11 of 136 crystals with a measured structure had an imaginary mode, and in 7 crystals whose lowest mode was at 20i to 73i cm⁻¹, VASP's lay within 9 cm⁻¹ of it."}, "notes": ["Its magnetic state has less symmetry than its space group, as has any distortion that comes with it, which can split modes, and where it makes two kinds of one named point, the softer is listed.", "Wavevectors q are in the reciprocal axes of the conventional cell.", "The remaining notes are on the crystal's structure and ground state.", "r²SCAN can choose the wrong magnetic order, or give one to a crystal that really has none."], "caution": "The crystal's structure or ground state is in some doubt; see the notes after the results.", "values": {"conductivity_W_per_m_K": null}, "structure": {"cell": {"a": 3.899, "b": 5.87, "c": 8.517}, "sites": [["K", "2a", 0, 0, 0], ["Cu", "2c", 0.5, 0.5, 0], ["F", "2d", 0.5, 0, 0.5], ["F", "8l", 0, 0.2156, 0.3567]], "relaxed_in": "r²SCAN", "starting_structure": "a calculated one from the Alexandria database"}, "ground_state": {"method": "r²SCAN", "program": "our DFT code", "energy_above_hull_meV_per_atom": 20, "magnetic_order": "antiferromagnetic"}, "notes_on_the_results": {"notes": ["No conductivity was calculated, since the Boltzmann equation needs every phonon to be real.", "There are imaginary modes at 3 of the 6 wavevectors that were calculated. The lowest calculated mode is 26i cm⁻¹ at q = (0, 1/2, 1/2). It has 51% of its kinetic energy on F and 49% on K. K moves furthest. So the crystal would distort at 0 K, unless zero-point motion prevents it. Heat can make such a structure stable, which harmonic phonons can't show. The interpolation between the waves goes down to 45i cm⁻¹, which may be its own error.", "The remaining notes are on the crystal's structure and ground state.", "Without a U, the gap in r²SCAN of a compound with moments on an open d shell can be several times too narrow."]}, "run_times": {"this_property": ["Our DFT code, r²SCAN single point, 66 runs (spin-polarised): from 13 s (14 atoms, 288 k-points) to 1.9 min (28 atoms, 144 k-points) on 16 vCPUs, summing to 49 min.", "Our DFT code, PBEsol+U single point, 8 runs (14 atoms, spin-polarised): from 7 s (30 k-points, light settings) to 17 s (48 k-points) on 4 vCPUs (Intel Xeon), summing to 98 s.", "Our DFT code, PBEsol+U single point (14 atoms, 240 k-points, spin-polarised): 9 s on 16 vCPUs (AMD EPYC).", "Our DFT code, PBEsol+U search for the lowest filling of the orbitals, 2 runs (14 atoms, 18 k-points, spin-polarised, light settings): 9 s each on 4 vCPUs (Intel Xeon).", "Our DFT code, PBEsol+U relaxation, 2 runs (14 atoms, spin-polarised): 8 s (96 k-points, 8 steps) and 14 s (245 k-points, 2 steps) on 16 vCPUs (AMD EPYC).", "Our DFT code, PBEsol+U single point with band energies, 3 runs (14 atoms, 245 k-points, spin-polarised): from 8 s (bands at 55 k-points) to 25 s (bands at 176 k-points) on 16 vCPUs, summing to 54 s.", "Our DFT code, PBEsol+U DFPT permittivity and Born charges with their ground state (14 atoms, 245 k-points, 1,440-point k-mesh for the field's response in a reduced basis, spin-polarised): 7.8 min on 32 vCPUs (Intel Xeon).", "phonopy, phonon spectrum and thermal properties from given force constants (7 atoms): 3 s on 4 vCPUs (AMD EPYC).", "phonopy, phonon density of states from given force constants (7 atoms): 2 s on 4 vCPUs (AMD EPYC).", "Together these used 18 vCPU-hours."]}}